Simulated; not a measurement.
{"step": "cyclo[C(CH2CH3)(O)CHCHCHCHCH]* + O* → cyclo[C(CH2CH3)(O)CHCCHCHCH]* + OH*", "face": "Ru(0001)", "about": "Part of a network of reactions for the thermal atomic layer deposition of Ru on itself. The slab was cut from the crystal at rev-vdW-DF2's lattice (a = 2.711, c = 4.276 Å), and is 6.4 Å thick, with its lowest 50% of atoms held. In rev-vdW-DF2's tests of this slab with Cl, CO and an adatom, a finer k-mesh than the energies' moved an energy of adsorption by up to 0.01 eV (0.5%), a wider cell (where the site was the same) by 0.01 eV (0.6%), and more held layers by 0.07 eV (3.3%), where the percentages are of those energies' mean size.", "method": "Plane-wave PAW DFT in our DFT code. rev-vdW-DF2 made the structures and vibrations, from starts that learned potentials proposed, and r²SCAN+rVV10, optB88-vdW and RPBE are single points on those structures. optB88-vdW is close kin to rev-vdW-DF2, so their agreement shows little, and RPBE has no dispersion, so it binds large fragments too weakly. A star marks what is adsorbed. Each fragment is alone in its cell on a clean face, where a film that grows is crowded and rough. Energies are electronic, with no zero-point energy unless they say so. The slab is Ru100, with its lowest 50 atoms held, in a cell of 1.59 nm² by 25 Å, with a dipole correction. Its k-mesh is 2×2 shifted for structures and 3×3 shifted for energies, which are extrapolated from a Gaussian smearing of 0.2 eV. Each energy had a search for lower electronic states. rev-vdW-DF2's also tested for a magnet, and the other methods have spin only where it found one. Wavenumbers are with the slab held still, so by the reduced mass the stretch of a bond to one of its atoms is too low, by up to about half where that atom is much the lighter. Reactants and products are each at their lowest found, and apart, from runs that aren't among those timed here. Atoms count as bonded within 1.22 times the sum of their covalent radii plus 0.1 Å, and hollows of different stacking aren't told apart.", "search": "The learned potential PET-MAD began 18 scans and 40 guesses with the bonds half made, and refined the lowest, which it also tried at 24 other places. Another learned potential climbed from 32 copies of the lowest tops. DFT tried 4 of the lowest paths, and a lower one may exist. Moves between sites and conformers are taken to be faster than the step. One calculator jumped between all these structures, which is the likely cause of any warning on its trajectory's energy.", "known_errors": ["Against 15 barriers of small molecules on Ru, Rh, Ir and NiAl, derived from measurements (three are those of functionals that match molecular beams, one of them RPBE), the mean absolute error was 0.41 eV (46% of the mean size) in rev-vdW-DF2, 0.50 (55%) in r²SCAN+rVV10, 0.35 (39%) in optB88-vdW and 0.16 (18%) in RPBE. On average rev-vdW-DF2 put the 7 from the gas 0.56 eV (77%) too low, the 5 splittings on the surface 0.29 eV (31%) too low and the 3 recombinations 0.28 eV (22%) too high. In rev-vdW-DF2, 29 differences between them of over 0.2 eV (0.87 on average) were 58% off, and 86% had the right sign. So rev-vdW-DF2 missed our pass mark (0.2 eV and 25%, with differences under 50% off and 85% right in sign). RPBE met it. Trends between faces are barely tested. No measured case had a halogen, a precursor or a large ligand, or was on Mo or a silicide.", "A random 162 steps were searched again on PET-MAD alone, about three times as hard and from another seed. In rev-vdW-DF2 its top was over 0.1 eV lower (about 14% of a typical barrier) in 24, and that much higher in 11. Only 10 of the lower ones were converged saddles that lead to the products, and those were at most 0.5 eV lower.", "As a test of the program alone, VASP made r²SCAN+rVV10 single points on the same structures for 1099 steps of smaller fragments without spin. Its barriers differed from our DFT code's by a mean 0.004 eV (0.6% of their mean size), and by at most 0.03."], "outcome": "The top is a saddle that was converged on DFT's forces, with a negative curvature along its mode. DFT relaxations from its two sides gave the structures before and after it. Those could stop at 0.05 eV/Å, so either may be a shelf and no true minimum.", "top_above_the_reactants_eV": {"rev-vdW-DF2": 1.71, "r²SCAN+rVV10": 1.82, "optB88-vdW": 1.79, "RPBE": 1.79, "range": "0.11 eV, 6% of their mean size (0.11 eV without RPBE)"}, "reaction_energy_eV": {"rev-vdW-DF2": 1.03, "r²SCAN+rVV10": 1.1, "optB88-vdW": 1.08, "RPBE": 1.03, "range": "0.07 eV, 7% of their mean size (0.07 eV without RPBE)", "signs": "agree"}, "rates": {"about": "By transition-state theory, at kT/h over the highest in free energy of the top and the two sides, with no tunnelling, diffusion or count of equivalent paths. Where two fragments meet, a constant is per site, and is to be multiplied by both coverages. The adsorbate's atoms vibrate harmonically on a rigid slab, with imaginary modes and those under 50 cm⁻¹ raised to that, which understates the entropy of what is loosely bound.", "°C": [200, 300, 400], "forward": {"rev-vdW-DF2_zero_point_change_to_the_top_eV": -0.17, "rev-vdW-DF2_prefactor_over_the_top_at_300_°C_per_s": "7.9e+12", "log10_rate_constant_per_s": {"rev-vdW-DF2": [-3.6, -0.7, 1.4], "r²SCAN+rVV10": [-4.8, -1.6, 0.6], "optB88-vdW": [-4.5, -1.4, 0.8], "RPBE": [-4.4, -1.3, 0.8], "range": [1.2, 0.9, 0.8], "range_without_RPBE": [1.2, 0.9, 0.8]}}, "backward": {"rev-vdW-DF2_zero_point_change_to_the_top_eV": -0.1, "rev-vdW-DF2_prefactor_over_the_top_at_300_°C_per_s": "2.1e+12", "log10_rate_constant_per_s": {"rev-vdW-DF2": [6.2, 7.3, 8.0], "r²SCAN+rVV10": [5.8, 6.9, 7.7], "optB88-vdW": [5.9, 7.0, 7.8], "RPBE": [5.4, 6.6, 7.4], "range": [0.8, 0.7, 0.6], "range_without_RPBE": [0.4, 0.4, 0.3]}}}, "in_rev-vdW-DF2": {"apart": {"cyclo[C(CH2CH3)(O)CHCHCHCHCH]*": "O to 1 Ru; C to 1 Ru (×5)", "O*": "O to 3 Ru", "cyclo[C(CH2CH3)(O)CHCCHCHCH]*": "O to 1 Ru; C to 1 Ru (×3); C to 3 Ru", "OH*": "O to 3 Ru"}, "along_the_path": {"before": {"eV_against_the_top_on_the_structures_mesh": -1.62, "parting_C12–H13_Å": 1.1, "forming_H13–O20_Å": 2.44, "bonded": "O to 1 Ru; C to 1 Ru (×5); O to 3 Ru"}, "top": {"eV_against_the_top_on_the_structures_mesh": 0.0, "parting_C12–H13_Å": 1.56, "forming_H13–O20_Å": 1.17, "bonded": "O to 1 Ru; C to 1 Ru (×3); C to 2 Ru; O to 3 Ru"}, "after": {"eV_against_the_top_on_the_structures_mesh": -0.53, "parting_C12–H13_Å": 2.99, "forming_H13–O20_Å": 0.98, "bonded": "O to 1 Ru; C to 1 Ru (×4); C to 3 Ru; O to 3 Ru"}}, "at_the_top": {"bonds_to_the_slab_Å": {"O9–Ru(s)": [1.97], "C10–Ru(s)": [2.13], "C12–Ru(s)": [2.28, 2.32], "C14–Ru(s)": [2.13], "C18–Ru(s)": [2.19], "O20–Ru(s)": [2.07, 2.14, 2.19]}, "own_bonds_Å": {"C1–C5": 1.53, "C5–C8": 1.54, "C8–O9": 1.43, "C8–C10": 1.54, "C10–C12": 1.45, "C12–C14": 1.47, "C14–C16": 1.45, "C8–C18": 1.53, "C16–C18": 1.43, "H13–O20": 1.17}, "bader_charge_e": -1.53, "bader_charges_e": {"C1": 0.03, "C5": 0.05, "C8": 0.52, "O9": -0.94, "C10": -0.14, "C12": -0.35, "C14": -0.11, "C16": -0.11, "C18": -0.13, "O20": -0.97}, "work_function_eV": {"clean": 5.29, "with_it": 4.75}, "d_band_centre_of_the_bonded_atoms_when_clean_eV": -1.46, "largest_move_of_a_slab_atom_Å": 0.12, "wavenumbers_cm-1": "1286i 70 94 118 147 171 192 254 269 276 294 337 371 393 405 423 451 517 550 554 595 632 691 760 762 795 802 851 898 908 937 946 960 1010 1044 1083 1091 1099 1164 1201 1251 1270 1286 1301 1328 1364 1368 1394 1427 1450 1453 2931 2943 2967 2973 2986 3007 3010 3015 3048", "structure_Å": "C1 0.00 0.00 4.98; H2 0.07 0.26 6.04; H3 -0.88 -0.65 4.86; H4 0.90 -0.59 4.72; C5 -0.11 1.26 4.13; H6 -1.01 1.84 4.40; H7 0.75 1.92 4.30; C8 -0.18 1.02 2.60; O9 -0.23 2.32 2.01; C10 1.08 0.31 2.09; H11 2.01 0.82 2.39; C12 1.12 -1.12 1.82; H13 2.65 -1.38 1.94; C14 -0.09 -1.91 2.08; H15 0.00 -2.88 2.56; C16 -1.35 -1.20 2.17; H17 -2.24 -1.78 2.45; C18 -1.43 0.23 2.21; H19 -2.35 0.64 2.64; O20 3.72 -1.27 1.47; Ru(s) -0.41 2.50 0.06; Ru(s) 0.94 0.19 -0.04; Ru(s) 2.26 -2.20 0.12; Ru(s) -0.43 -2.22 -0.01; Ru(s) -1.79 0.14 0.06; Ru(s) 5.02 -2.21 0.06; Ru(s) 3.70 0.22 0.03"}}, "notes": ["Whatever has over nine atoms other than H is in a wider cell than the rest. Each energy is taken against its own cell's clean slab."], "run_times": ["a search for a fragment's poses with the learned potential PET-MAD (119 atoms): 764 s on 16 vCPUs (AMD EPYC).", "a search for a step's saddles with the learned potential PET-MAD (120 atoms): 1,394 s on 16 vCPUs (AMD EPYC).", "rev-vdW-DF2 search for a saddle and its ends in our DFT code, with the learned potential PET-MAD choosing the steps, 2 runs (120 atoms): 1,671 to 2,031 s each on 16 vCPUs (AMD EPYC).", "rev-vdW-DF2 relaxation of a slab in our DFT code (100 atoms): 82 s on 16 vCPUs (AMD EPYC).", "rev-vdW-DF2 single point on a slab in our DFT code, with a search for lower electronic states, 3 runs (100 to 120 atoms): 47 to 1,109 s each on 16 vCPUs (AMD EPYC).", "r²SCAN+rVV10 single point on a slab in our DFT code, with a search for lower electronic states, 2 runs (100 to 120 atoms): 266 to 516 s each on 16 vCPUs (AMD EPYC).", "optB88-vdW single point on a slab in our DFT code, with a search for lower electronic states, 2 runs (100 to 120 atoms): 78 to 152 s each on 16 vCPUs (AMD EPYC).", "RPBE single point on a slab in our DFT code, with a search for lower electronic states, 2 runs (100 to 120 atoms): 54 to 142 s each on 16 vCPUs (AMD EPYC).", "searches for saddles and their ends with a learned potential, and not DFT (120 atoms): 12 s on one shared H100.", "rev-vdW-DF2 force constants of an adsorbate by finite differences in our DFT code, 4 runs (120 atoms): 1,331 to 1,775 s each on 16 vCPUs (AMD EPYC)."]}